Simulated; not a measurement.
{"formula": "Fe8Co2Ni", "space_group": "C2/m", "property": "magnetic ground state among collinear orders", "method": {"name": "r²SCAN", "program": "dft", "known_error": "On metals of V to Ni other than oxides and halides in our tests, it told rightly whether a magnet has a net moment or is an antiferromagnet in 82 of 96, made strong magnets' net moments 14% too large on average, and gave moments to 13 of 22 that have no magnetic order. Its competing phases and elements may have used any of our builds. Put on one zero, their energies agreed within 0.13 meV per atom in nine of ten, but about one magnetic run in fifty ended in another state."}, "notes": ["The moments are spins alone, and a site's is that within a sphere whose radius is about 0.4 of its atom's shortest bond.", "A label such as Fe1 counts that element's sites, in the structure's order.", "Moments that are too large can reverse the polarisation's sign, as they do in iron.", "r²SCAN puts the magnetic metals Cr, Fe and Co too low in energy beside many of their compounds, so one that has been made can seem unstable, most of all where that element is among its competing phases.", "In our tests r²SCAN made most magnetic metals' net moments too large, a few by over half. A weak moment can be several times too large, and even a large one may not be real."], "caution": "Some of these results are doubtful; see the notes after them.", "values": {"magnetic_order": "ferromagnetic", "kind_of_order_is_decided_in_this_method": true, "net_moment_μB_per_formula_unit": 26.53, "magnetisation_T": 2.44, "site_moments_μB": {"Fe1": 2.79, "Fe2": 2.81, "Fe3": 2.95, "Fe4": 2.89, "Co": 1.98, "Ni": 1.05}, "spin_polarisation_at_fermi_level_percent": -44, "list_of_orders": [{"order": "parallel spins", "energy_meV_per_magnetic_atom": 0}, {"order": "spins opposed in none of the Co–Fe3 pairs at 2.44 Å, none of the Co–Fe2 pairs at 2.45 Å, none of the Co–Co pairs at 2.45 Å, none of the Co–Fe1 pairs at 2.46 Å, none of the Fe2–Fe2 pairs at 2.47 Å and half of the Fe1–Fe4 pairs at 2.47 Å (no moment on Ni)", "energy_meV_per_magnetic_atom": 107}, {"order": "spins opposed in all of the Co–Fe3 pairs at 2.44 Å, none of the Co–Fe2 pairs at 2.45 Å, all of the Co–Co pairs at 2.45 Å, none of the Co–Fe1 pairs at 2.46 Å, all of the Fe2–Fe2 pairs at 2.47 Å and none of the Fe1–Fe4 pairs at 2.47 Å", "energy_meV_per_magnetic_atom": 167}, {"order": "Co opposed to Fe and Ni (spins opposed in all of the Co–Fe3 pairs at 2.44 Å, all of the Co–Fe2 pairs at 2.45 Å, none of the Co–Co pairs at 2.45 Å, all of the Co–Fe1 pairs at 2.46 Å, none of the Fe2–Fe2 pairs at 2.47 Å and none of the Fe1–Fe4 pairs at 2.47 Å) (1.1 μB on Co)", "energy_meV_per_magnetic_atom": 229}]}, "structure": {"cell": {"a": 14.521, "b": 2.848, "c": 6.37, "beta": 105.43}, "sites": [["Fe", "4i", 0.0924, 0, 0.4559], ["Fe", "4i", 0.1824, 0, 0.9043], ["Fe", "4i", 0.3622, 0, 0.8176], ["Fe", "4i", 0.4549, 0, 0.2737], ["Co", "4i", 0.2718, 0, 0.3641], ["Ni", "2a", 0, 0, 0]], "relaxed_in": "r²SCAN", "starting_structure": "a calculated one from the Alexandria database"}, "ground_state": {"method": "r²SCAN", "program": "dft", "energy_above_hull_meV_per_atom": 25}, "notes_on_the_results": {"notes": ["By their coarse meshes of k-points, the list's energies can be several meV off.", "The polarisation is averaged over about 0.1 eV, and is negative since it favours the minority spin.", "This is the lowest state found from 46 collinear starts. The list's distances and energies, per Fe or Co or Ni atom, are from rougher runs with fewer k-points, on the structure relaxed from parallel spins. With the two compared states relaxed and with the full k-points, the best other state lies 105 meV per Fe or Co or Ni atom higher. The list leaves out further states, from +184 up."]}}